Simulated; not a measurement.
{"formula": "Sc2PtZn", "space_group": "P4/mmm", "property": "electric field gradients and quadrupole couplings", "method": {"name": "r²SCAN", "program": "dft", "known_error": "These runs use's own PAW data, which differ from the ground state's."}, "notes": ["The gradients are for atoms at rest. Vzz is the tensor's principal value of largest size. A coupling is the size of eQVzz/h, for the isotope's tabulated quadrupole moment Q (Stone, IAEA, INDC(NDS)-0833, 2021).", "Spin–orbit coupling is left out, which can move the gradients at and beside Pt. In our tests it moved some heavy elements' by next to nothing, and Bi's in Bi₂Se₃ by over half.", "We haven't compared a gradient at Pt with measurement, so the known error doesn't cover it."], "caution": "Some of these results are doubtful; see the notes after them.", "structure": {"cell": {"a": 3.32, "c": 6.545}, "sites": [["Sc", "2g", 0, 0, 0.2435], ["Pt", "1c", 0.5, 0.5, 0], ["Zn", "1d", 0.5, 0.5, 0.5]], "relaxed_in": "r²SCAN", "starting_structure": "a calculated one from the Open Quantum Materials Database"}, "values": {"sites": {"Sc": {"Vzz_1e21_V_per_m2": 0.01}, "Pt": {"Vzz_1e21_V_per_m2": -11.3, "asymmetry": 0.0, "Vzz_axis": "along c"}, "Zn": {"Vzz_1e21_V_per_m2": 1.96, "asymmetry": 0.0, "isotope": "67Zn", "quadrupole_coupling_size_MHz": 5.79, "highest_NQR_line_MHz": 1.74}}}, "ground_state": {"method": "r²SCAN", "program": "dft", "energy_above_hull_meV_per_atom": 8, "magnetic_order": "none"}, "notes_on_the_results": {"notes": ["By Löwdin's projections in the DFT code, Pt's d orbitals hold 9.04 electrons, and dxy + dx²−y² − (dxz + dyz)/2 − dz² is +0.02, with z along the axis of Vzz. These counts move charge from anions to cations, so they compare only between sites with like neighbours, and to about 0.03 electron. A positive imbalance makes Vzz more positive, but uneven p orbitals, which aren't counted, often outweigh it.", "The gradient at Pt is what is left of large parts that cancel.", "At Sc and Zn, a coarser mesh of k-points may change the gradient by up to a quarter, or by 0.04 × 10²¹ V/m² where it is small.", "At Sc the asymmetry comes out as 0.00, and 45Sc's coupling and highest NQR line as 0.04 and 0.009 MHz. Only Vzz is given as a value, and it shows only that the gradient is near zero, since in a metal so small a one may be mostly the k-mesh's noise.", "The remaining notes are on the crystal's structure and ground state.", "The crystal lies 8 meV per atom above another structure of this formula, one from the Materials Project in space group Fm-3m."]}, "run_times": {"this_property": ["r²SCAN single point with electric field gradients (4 atoms, 13,824 k-points): 73 s on 4 vCPUs (Intel Xeon).", "r²SCAN single point with electric field gradients on a coarser k-mesh as a check (4 atoms, 5,408 k-points): 26 s on 4 vCPUs (Intel Xeon).", "r²SCAN single point (4 atoms, 2,744 k-points): 13 s on 4 vCPUs (Intel Xeon).", "Together these used 7.5 vCPU-minutes."]}}